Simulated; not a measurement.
{"formula": "Ba3CaPb2O6", "space_group": "P-3m1", "property": "band gap", "method": {"name": "HSE06, without phonons or spin–orbit coupling, but for the values that name the coupling", "program": "dft", "known_error": "In our tests on 150 semiconductors to which it gave 1 to 4 eV, HSE06 missed the measured gap by 0.3 eV on average, and was up to about 1 eV too narrow in ionic ones."}, "notes": ["The change that spin–orbit coupling makes to the gap is from HSE06 made self-consistent with it."], "structure": {"cell": {"a": 6.219, "c": 7.011}, "sites": [["Ba", "1a", 0, 0, 0], ["Ba", "2d", "1/3", "2/3", 0.3925], ["Ca", "1b", 0, 0, 0.5], ["Pb", "2d", "1/3", "2/3", 0.874], ["O", "6i", 0.1709, 0.8291, 0.6978]], "relaxed_in": "r²SCAN", "starting_structure": "a calculated one from the Alexandria database"}, "values": {"band_gap_eV": 3.2, "gap_type": "indirect", "valence_top_at": "Γ", "conduction_bottom_at": "K", "least_direct_gap_eV": 3.62, "least_direct_gap_at": "A", "band_gap_with_spin_orbit_eV": 3.2, "least_direct_gap_with_spin_orbit_eV": 3.5}, "ground_state": {"method": "r²SCAN", "program": "dft", "energy_above_hull_meV_per_atom": 18, "band_gap_eV": 2.71, "band_gap_with_spin_orbit_eV": 2.7, "magnetic_order": "none"}, "run_times": {"this_property": ["HSE06 single point with band energies (12 atoms, 4×4×4 k-mesh, bands at 3 k-points): 18 s on 16 vCPUs (AMD EPYC).", "HSE06 single point (12 atoms, 18 k-points): 6 s on 16 vCPUs (AMD EPYC).", "HSE06+SOC single point (12 atoms, 18 k-points): 24 s on 16 vCPUs (AMD EPYC).", "Together these used 13 vCPU-minutes."]}}